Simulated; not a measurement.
{"formula": "InB5O8(OH)2", "space_group": "C2", "property": "large polarons", "method": {"name": "r²SCAN, by Fröhlich's model and Feynman's solution of it, from the band masses, the Born charges and the vibrations at Γ", "program": "dft", "known_error": "In our tests on six simple semiconductors and halides, the electrons' coupling lay within 20% of the value that follows from measurements in five (listed by Devreese, arXiv:cond-mat/0004497) and was half of it in CuCl (whose measured phonon we took from memory), and holes, edges of d or f bands and compounds of Pb, Bi or Po weren't tested."}, "notes": ["Spin–orbit coupling is left out. Where an edge is made of the levels of In, other than s levels, it can change that carrier's mass severalfold, and the other values change with the mass.", "Masses are in electron masses, at the polar phonons' energy from each band edge, and α is the Fröhlich coupling. The model leaves out short-range forces, which can trap a carrier whatever its α.", "Here k is in the reciprocal vectors of the cell that is given.", "The remaining notes are on the crystal's structure and ground state.", "The gap in r²SCAN is typically 20 to 30% too narrow, by our tests."], "caution": "Some of these results are doubtful; see the notes after them.", "values": {"electron_frohlich_coupling": 2.77, "electron_polaron_binding_meV": 335, "electron_polaron_mass_m_e": 3.1, "hole_frohlich_coupling": 7.14, "hole_polaron_binding_meV": null, "hole_polaron_mass_m_e": null, "mean_longitudinal_polar_phonon_meV": 116}, "structure": {"cell": {"a": 4.377, "b": 7.856, "c": 8.594, "beta": 104}, "sites": [["In", "2a", 0, 0.0009, 0], ["H", "4c", 0.2197, 0.4819, 0.4248], ["B", "2b", 0, 0.7451, 0.5], ["B", "4c", 0.0966, 0.6725, 0.2246], ["B", "4c", 0.1129, 0.343, 0.22], ["O", "4c", 0.1403, 0.646, 0.3953], ["O", "4c", 0.1831, 0.5116, 0.1558], ["O", "4c", 0.2289, 0.3207, 0.819], ["O", "4c", 0.2395, 0.7075, 0.8501], ["O", "4c", 0.2466, 0.8525, 0.6037]], "relaxed_in": "r²SCAN", "starting_structure": "a calculated one from the Materials Cloud three-dimensional crystals database, as copied in the data set Massive Atomic Diversity"}, "ground_state": {"method": "r²SCAN", "program": "dft", "energy_above_hull_meV_per_atom": 0, "magnetic_order": "none"}, "notes_on_the_results": {"notes": ["ε∞ is 2.97 and ε₀ is 8.00, and 1/ε∞ − 1/ε₀, as a mean over directions, is 0.209. The longitudinal polar modes that screen most lie between 34 and 261 meV. One mean stands for them only roughly.", "Electrons, at Γ: the conductivity mass is 1.7, and α uses ⟨√m⟩² = 1.3. Summed over the polar modes, α is 2.77, and with a mean phonon of 117 meV the length √(ħ/2mω) is 4.9 Å. The polaron is bound by 335 meV, and its mass is 3.1. So heavy a carrier, with so short a length, may really be a small polaron, which this model doesn't describe.", "Holes, at a point near k = (0.06, 0.58, −0.26): the conductivity mass is 12, and α uses ⟨√m⟩² = 8.9. Summed over the polar modes, α is 7.14, and with a mean phonon of 116 meV the length √(ħ/2mω) is 1.9 Å. The polaron is bound by 963 meV, and its mass is 220. By direction and band, the masses run from about 5.3 to 21 or more, so one mass stands for them only roughly. The polaron's binding and mass count as no value, since so strongly coupled a carrier may well trap itself and hop, which a large polaron's model doesn't describe. Many carriers would lie further from the edge than the band was followed, so the conductivity mass and the polaron's mass are rough.", "Each band within 0.12 eV of an edge is calculated out to 0.4 Å⁻¹ from it, and interpolated smoothly between the calculated directions. The conductivity mass is from the carriers' mean squared speed in those bands, by Boltzmann's weights. Their kT is set to two fifths of the phonons' energy, so that a parabolic band's current would be carried at that energy.", "For the coupling and the range of masses, a band is taken as a parabola in each direction, which understates α and the polaron's mass where it flattens further out. Where it doesn't reach the phonons' energy, the parabola is fitted where it comes nearest to that, and is rough. In the coupling, a split-off band counts by its Boltzmann factor at 300 K, or is left out if it's over 0.04 eV away and flat in some direction. A polaron's mass is the conductivity mass times the factor that Feynman's whole solution gives for the ellipsoid that best fits its band."]}, "run_times": {"this_property": ["r²SCAN DFPT Γ-point phonons, permittivity and Born charges with their ground state (18 atoms, 75 k-points, further k-points of its own for the field's response): 39 s on 16 vCPUs (AMD EPYC).", "r²SCAN single point with band energies, 2 runs (18 atoms, 75 k-points): 10 s (bands at 98 k-points) and 26 s (bands at 393 k-points) on 16 vCPUs (AMD EPYC).", "r²SCAN single point with band energies (18 atoms, 75 k-points, bands at 1 k-point): 12 s on 4 vCPUs (AMD EPYC).", "Together these used 21 vCPU-minutes."]}}